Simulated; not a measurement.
{"step": "SiH(CH3)3* → SiH(CH3)2* + CH3*", "covered_by": "Cl*, 8 in the cell, or 7.8 a nm²", "face": "Ir(111)", "about": "Part of a network of reactions for the thermal atomic layer deposition of Ir on itself. The slab was cut from the crystal at rev-vdW-DF2's lattice (a = 3.859 Å), and is 11.1 Å thick, with its lowest 67% of atoms held. In rev-vdW-DF2's tests of this slab with Cl, CO and an adatom, a finer k-mesh than the energies' moved an energy of adsorption by up to 0.02 eV (1.0%), a wider cell (where the site was the same) by 0.05 eV (2.3%), and more held layers by 0.06 eV (2.9%), where the percentages are of those energies' mean size.", "method": "Plane-wave PAW DFT in our DFT code. rev-vdW-DF2 made the structures and vibrations, from starts that learned potentials proposed, and r²SCAN+rVV10, optB88-vdW and RPBE are single points on those structures. optB88-vdW is close kin to rev-vdW-DF2, so their agreement shows little. RPBE has no dispersion, so it binds large fragments too weakly, to the slab and to each other. A star marks what is adsorbed. Energies are electronic, with no zero-point energy unless they say so. PET-MAD ran with D3 dispersion. The slab is Ir96, with its lowest 64 atoms held, in a cell of 1.03 nm² by 30 Å, with a dipole correction. Its k-mesh is 2×2 shifted for structures and 3×3 shifted for energies, which are extrapolated from a Gaussian smearing of 0.2 eV. Each energy had a search for lower electronic states. rev-vdW-DF2's also tested for a magnet, and the other methods have spin only where it found one. In a bond or a structure the slab's atoms are marked (s) and the layer's (l), and z is from the slab's highest atom under the layer alone. Atoms count as bonded within 1.22 times the sum of their covalent radii plus 0.1 Å, and hollows of different stacking aren't told apart. Wavenumbers are with the slab held still, so by the reduced mass the stretch of a bond to one of its atoms is too low, by up to about half where that atom is much the lighter. The layer is held still too, so the stretch of a heavy atom's bond to one of its light atoms can be several times too low. The layer's copies are spectators, and whatever the equation names is added to them. Every structure has that same count, which stay whole on the slab but are arranged anew, and its energy is taken against the layer alone, as its own search arranged it, which needn't be the lowest way. What is added can squeeze the spectators into the rest of a small cell, which can cost more than on a wide face at this coverage. Only a metal atom that is added, bare or in a complex, may bond to spectators, and not if one of its ligands is their like. Any other bond to one counts as another species, and so as another step. Whether such a layer would form, or last at a process's temperature, isn't tested here. Each reactant and product is at its lowest found, in a cell of its own with the whole layer. But SiH(CH3)3* was sought by landing the free molecule, so a lower form may lie behind a barrier. A path may pass through such a form, and the values still count from the given one.", "the_layer_alone_in_rev-vdW-DF2": {"copies_by_their_bonds": {"Cl to 1 Ir": 4, "Cl to 3 Ir": 4}}, "search": "The learned potential PET-MAD began 36 scans and 80 guesses with the bonds half made, tried tops in 112 further arrangements of the spectators, and refined the lowest. DFT tried 1 of its lowest paths, and a lower one may exist. Moves between sites, of the spectators too, are taken to be faster than the step.", "known_errors": ["Against 15 barriers of small molecules on Ru, Rh, Ir and NiAl, derived from measurements (three are those of functionals that match molecular beams, one of them RPBE), the mean absolute error was 0.41 eV (46% of the mean size) in rev-vdW-DF2, 0.50 (55%) in r²SCAN+rVV10, 0.35 (39%) in optB88-vdW and 0.16 (18%) in RPBE. On average rev-vdW-DF2 put the 7 from the gas 0.56 eV (77%) too low, the 5 splittings on the surface 0.29 eV (31%) too low and the 3 recombinations 0.28 eV (22%) too high. In rev-vdW-DF2, 29 differences between them of over 0.2 eV (0.87 on average) were 58% off, and 86% had the right sign. So rev-vdW-DF2 missed our pass mark (0.2 eV and 25%, with differences under 50% off and 85% right in sign). RPBE met it. Trends between faces are barely tested. No measured case had a halogen, a precursor or a large ligand, or was on Mo or a silicide.", "That check is of clean faces. Among spectators only two values were checked, water's binding among O on Ru and CO's barrier to burning among O on Rh (with 0.44 of a layer, against the measured 0.5), and the mean absolute error was 0.18 eV (20% of the mean size) in rev-vdW-DF2, 0.33 (37%) in r²SCAN+rVV10, 0.18 (21%) in optB88-vdW and 0.27 (30%) in RPBE. These are too few for a pass.", "A lower arrangement may exist. A fragment that is no step's reactant has seldom had such a start.", "Of 161 random states and tops on covered faces, a search twice as long from another seed found one lower by over 0.1 eV for 29 (18%), by 1.12 eV at most, and only a higher one for 25. It found one for 1 of the 2 that had none.", "In 14 random cases with no spin in the narrower cells, VASP's r²SCAN+rVV10 gave the saddles' heights over their two ends within 0.008 eV of this program's on average (1.0% of their mean size), and 0.04 eV at worst."], "outcome": "The top is a saddle that was converged on DFT's forces, with a negative curvature along its mode. DFT relaxations from its two sides gave the structures before and after it. Those could stop at 0.05 eV/Å, so either may be a shelf and no true minimum. The saddle's mode hardly changes the reacting C–Si distance, so it's mainly another motion, such as a turn, a slide or an approach to the slab.", "top_above_the_reactants_eV": {"covered": {"rev-vdW-DF2": 2.6, "r²SCAN+rVV10": 2.77, "optB88-vdW": 2.6, "RPBE": 3.88, "range": "1.28 eV, 43% of their mean size (0.17 eV without RPBE)"}, "clean": {"rev-vdW-DF2": 0.99, "r²SCAN+rVV10": 1.01, "optB88-vdW": 1.06, "RPBE": 1.37}}, "top_above_the_free_molecule_eV": {"covered": {"rev-vdW-DF2": 2.29, "r²SCAN+rVV10": 2.41, "optB88-vdW": 2.17, "RPBE": 4.06, "range": "1.89 eV, 69% of their mean size (0.24 eV without RPBE)", "signs": "agree"}, "clean": {"rev-vdW-DF2": 0.55, "r²SCAN+rVV10": 0.45, "optB88-vdW": 0.52, "RPBE": 1.71}}, "rise_of_the_top_from_the_clean_face_eV": {"rev-vdW-DF2": 1.74, "r²SCAN+rVV10": 1.96, "optB88-vdW": 1.65, "RPBE": 2.35, "range": "0.70 eV, 36% of their mean size (0.31 eV without RPBE)", "signs": "agree"}, "rates": {"about": "By transition-state theory, at kT/h over the highest in free energy of the top and the two sides, with no tunnelling, diffusion or count of equivalent paths. Where two fragments meet, a constant is per site, and is to be multiplied by both coverages. The adsorbate's atoms vibrate harmonically on a rigid slab, with imaginary modes and those under 50 cm⁻¹ raised to that, which understates the entropy of what is loosely bound. They leave out the layer's own vibrations and the entropy of its arrangements. The products apart have no energy here, so no rise to them is counted.", "°C": [200, 300, 400], "forward": {"rev-vdW-DF2_zero_point_change_to_the_top_eV": 0.01, "rev-vdW-DF2_prefactor_over_the_top_at_300_°C_per_s": "3.0e+10", "log10_rate_constant_per_s": {"rev-vdW-DF2": [-17.3, -12.5, -9.1], "r²SCAN+rVV10": [-19.1, -14.0, -10.4], "optB88-vdW": [-17.3, -12.5, -9.1], "RPBE": [-31.0, -23.8, -18.7], "range": [13.7, 11.3, 9.6], "range_without_RPBE": [1.8, 1.5, 1.3]}}, "from_the_gas": {"about": "Of an ideal gas that is trapped at every collision, and then either leaves or takes this step, on 15 sites a nm². It assumes a free way to where the path begins, which may be a ready hole in the layer, so the real chance may be orders of magnitude lower.", "collisions_per_site_and_s_at_10_Pa": [9400.0, 8500.0, 7900.0], "log10_chance_per_collision_if_the_way_in_is_free": {"rev-vdW-DF2": [-30.1, -25.6, -22.5], "r²SCAN+rVV10": [-31.3, -26.6, -23.3], "optB88-vdW": [-28.7, -24.5, -21.5], "RPBE": [-48.9, -41.2, -35.7], "range": [20.2, 16.7, 14.2], "range_without_RPBE": [2.6, 2.1, 1.8]}}}, "in_rev-vdW-DF2": {"apart": {"SiH(CH3)3*": "it lies clear of the slab", "CH3*": "C to 1 Ir"}, "along_the_path": {"before": {"eV_against_the_top_on_the_structures_mesh": -2.26, "parting_C1–Si5_Å": 1.91, "bonded": "no bond to the slab"}, "top": {"eV_against_the_top_on_the_structures_mesh": 0.0, "parting_C1–Si5_Å": 3.1, "bonded": "C to 1 Ir"}, "after": {"eV_against_the_top_on_the_structures_mesh": -0.49, "parting_C1–Si5_Å": 3.26, "bonded": "C to 1 Ir; Si to 1 Ir"}}, "at_the_top": {"bonds_to_the_slab_Å": {"C1–Ir(s)": [2.09]}, "own_bonds_Å": {"Si5–H6": 1.49, "Si5–C7": 1.87, "Si5–C11": 1.86}, "bader_charge_e": 0.42, "bader_charges_e": {"C1": -0.2, "Si5": 2.36, "C7": -0.74, "C11": -0.73}, "work_function_eV": {"the_layer_alone": 6.01, "with_it": 4.99}, "wavenumbers_cm-1": "14 52 87 129 149 164 190 202 221 252 287 337 510 525 632 639 674 719 745 793 802 845 879 1158 1226 1237 1357 1365 1370 1380 1396 1410 2173 2902 2913 2935 3008 3021 3031 3057 3082 3094", "to_the_nearest_spectators_Å": ["H2–Cl(l) 2.27", "H3–Cl(l) 2.37", "H4–Cl(l) 2.44"], "structure_Å": "C1 0.00 0.00 2.12; H2 -0.72 -0.75 2.47; H3 0.99 -0.23 2.54; H4 -0.27 1.02 2.40; Si5 -2.74 0.67 3.42; H6 -4.12 1.17 3.15; C7 -1.60 1.94 4.16; H8 -0.80 1.44 4.71; H9 -1.15 2.68 3.48; H10 -2.23 2.50 4.87; C11 -2.71 -0.81 4.56; H12 -3.02 -0.37 5.52; H13 -1.70 -1.21 4.68; H14 -3.40 -1.62 4.30; Ir(s) 0.11 -0.07 0.03; Cl(l) -1.68 -2.79 2.26; Cl(l) 3.33 0.00 2.29; Cl(l) 1.58 2.61 2.31"}}, "notes": ["In RPBE the reactant lies above the free molecule at this structure, so barriers and rates from that state mean little there."], "doubts": ["Some of these results are doubtful; see the notes after them."], "notes_on_the_results": {"doubts": ["On PET-MAD 38 of 112 starts of SiH(CH3)3* on the clean face broke up, so it may split as it lands. Its state is only the lowest that stayed whole.", "On a rigid slab the saddle has no imaginary mode, so its lowest one is left out of the rates."]}, "run_times": ["a search for a fragment's layers with the learned potential PET-MAD (112 atoms): 2,053 s on 16 vCPUs (AMD EPYC).", "anneals by molecular dynamics, and relaxations with a learned potential, and not DFT (104 atoms): 101 s on one shared H100.", "relaxations with a learned potential, and not DFT (104 atoms): 1 s on one shared H100.", "rev-vdW-DF2 relaxation of a slab in our DFT code, 5 runs (104 atoms): 65 to 279 s each on 16 vCPUs (AMD EPYC).", "rev-vdW-DF2 single point on a slab in our DFT code, with a search for lower electronic states, 4 runs (104 to 118 atoms): 75 to 780 s each on 16 vCPUs (AMD EPYC).", "a search for a fragment's poses with the learned potential PET-MAD (110 atoms): 873 s on 16 vCPUs (AMD EPYC).", "a search for a step's saddles with the learned potential PET-MAD, 2 runs (110 to 118 atoms): 2,221 to 6,270 s each on 16 vCPUs (AMD EPYC).", "a search for a fragment's poses among spectators with the learned potential PET-MAD (118 atoms): 367 s on 16 vCPUs (AMD EPYC).", "rev-vdW-DF2 search for a saddle and its ends in our DFT code, with the learned potential PET-MAD choosing the steps (118 atoms): 915 s on 16 vCPUs (AMD EPYC).", "r²SCAN+rVV10 single point on a slab in our DFT code, with a search for lower electronic states, 2 runs (104 to 118 atoms): 359 to 392 s each on 16 vCPUs (AMD EPYC, Intel Xeon).", "optB88-vdW single point on a slab in our DFT code, with a search for lower electronic states, 2 runs (104 to 118 atoms): 80 to 101 s each on 16 vCPUs (AMD EPYC).", "RPBE single point on a slab in our DFT code, with a search for lower electronic states, 2 runs (104 to 118 atoms): 64 to 141 s each on 16 vCPUs (AMD EPYC).", "rev-vdW-DF2 force constants of an adsorbate by finite differences in our DFT code, 3 runs (118 atoms): 648 to 1,512 s each on 16 vCPUs (AMD EPYC, Intel Xeon)."]}